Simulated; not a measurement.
{"material": "amorphous SiO₂/largely crystalline HfO₂ with an oxide layer of Ge, at 3.6×10¹⁴ cations/cm²", "family": "thinner and thicker dipole layers between amorphous silica and largely crystalline hafnia", "design": {"dopant": "Ge", "codopant": null, "share": 50, "cations": 4}, "added_cations_1e14_per_cm2": {"Ge": 3.63}, "method": "Learned potentials made this structure. NEP89 quenched the two films, and PET-MAD relaxed them, and then, with every mass set to 25 u, melted the middle of the stack at 5000 K, held it at 3200 K for 4.5 ps, cooled it to 1400 K in 9 ps and then to 100 K, and relaxed it. r²SCAN at 500 eV (PAW, Γ point, dipole correction) then relaxed it for up to 12 steps, towards 0.12 eV/Å. Atoms tagged 0 stayed where the potentials put them, and those tagged 2 moved as one body. The undoped stacks' and crystalline oxides' values were calculated beforehand in the DFT code, with the same PAW files. A threshold shift is the vacuum step of a blank, which is the same stack with a layer of HfO₂, less this stack's. The blank's layer has as many cations as this one. What HSE06 adds to the blank is taken from a blank with eight. No cell was tested for whether bonds still join the silica to the hafnia.", "check_against_measurements": "At this dose the method failed its check. With La, Al and Y, mean shifts from the blank were 0.165 V off, where predicting no shift gives 0.166, though the three came out in the measured order. From the stack with no layer, which wasn't the check's zero, they were 0.05 V off. The measured values were interpolated or scaled from other doses, and the other elements and quantities are unchecked at this one. No measured shift was compared for Ge.", "limits": "There is no silicon channel, gate metal or fixed charge, and the layer was put at the interface by hand. The potentials have no explicit long-range electrostatics. PET-MAD's energies favour large dipoles more than r²SCAN's do, so it probably exaggerates differences between layers. The slab's free faces can set its gap. The melt's height is fixed by an assumed volume for each oxide, which the added thickness mostly repeats.", "note": "This is one small glass. Its step scatters from glass to glass by 0.6 to 1.2 V, depending on the layer, so only the mean of many is a prediction. A state's shares are as the DFT code divides it among the atoms, and another division would give other shares.", "zero_of_the_shifts": "The blank only adds HfO₂ to HfO₂, which should shift nothing, yet its vacuum step lies 0.21 ± 0.05 V from that of the stack with no layer, for an unknown cause. So the zero of these shifts is unsure by about that much, and those from the blank were mostly more negative than the measured ones.", "threshold_shift_of_all_cells_V": {"mean": 0.013, "standard_error": 0.075, "cells": 125, "mean_from_the_stack_with_no_layer": 0.232}, "r2SCAN": {"vacuum_step_hafnia_less_silica_eV": -1.428, "slab_gap_eV": 3.592, "highest_filled_state_shares": {"Si": 0.0, "O": 0.95, "Hf": 0.05, "Ge": 0.0}, "lowest_empty_state_shares": {"Si": 0.0, "O": 0.38, "Hf": 0.62, "Ge": 0.0}, "threshold_shift_V": -0.741, "largest_force_left_eV_per_angstrom": 0.047, "dopants": {"Ge": {"effective_coordination_number": 3.95, "oxygen_bond_angstrom": 1.742, "share_of_its_oxygens_on_Si": 0.31, "share_of_its_oxygens_on_Hf": 0.81}}, "Si_O_Si_bridges": 44, "oxygens_on_one_Si": 8, "O_O_bonds": 0}, "structure_from_the_learned_potentials": {"cell_angstrom": [10.5, 10.5, 28.0], "elements": "Si Si O O Si O Si O Si Si O O O O O O Si O O Si O O Si O O O O O Si O O O O Si O O Si Si O O Si O Si Si O O Si Si O O O O O O Si O O O O O O O Si O O Si O Si Si O O Si O O O O O O Hf O Hf O O O Hf O O O O O O O Hf O O Hf O O O Hf O Hf Hf Hf Hf O Hf O Hf Hf O Hf O O O O O Hf O O Hf Hf O O Hf Hf O O O O O O O O O Hf Hf O O O Hf O Hf Hf O O O Ge O Ge O O Ge Ge O O", "tags": "010100001110000111011110010011111110011000011100010101100011100111101110222111122111211111221222111121221221211221212112212121111211122211211112111111111111", "positions_angstrom": [[4.026, 0.804, 6.091], [8.613, 4.999, 10.277], [7.85, 9.579, 5.244], [7.991, 6.358, 9.649], [6.425, 9.243, 6.002], [7.815, 1.216, 8.458], [9.622, 6.257, 5.92], [5.628, 2.714, 8.738], [5.022, 7.694, 11.024], [2.988, 2.329, 10.682], [1.599, 5.467, 11.6], [0.784, 2.546, 5.4], [5.471, 4.987, 5.451], [0.204, 5.222, 5.219], [9.85, 6.064, 7.538], [5.748, 7.742, 9.561], [7.076, 2.325, 9.432], [1.751, 9.878, 9.405], [6.724, 6.075, 7.512], [6.502, 6.411, 9.048], [10.153, 4.835, 9.781], [3.712, 3.697, 10.24], [1.6, 2.761, 13.399], [9.876, 7.841, 5.573], [8.093, 5.905, 5.41], [4.815, 9.196, 11.569], [2.8, 4.302, 5.339], [1.184, 4.244, 7.412], [7.579, 6.706, 12.487], [6.892, 1.837, 10.953], [1.745, 6.106, 9.026], [2.207, 1.907, 9.326], [8.431, 2.488, 13.197], [4.726, 4.024, 9.031], [5.606, 5.21, 9.65], [3.598, 0.368, 7.624], [8.024, 10.09, 8.368], [2.047, 6.596, 10.541], [6.022, 6.865, 12.028], [4.524, 2.376, 5.934], [1.084, 0.961, 5.703], [5.212, 10.276, 5.618], [9.383, 9.387, 5.814], [8.647, 9.498, 11.403], [8.286, 5.33, 11.877], [3.978, 1.149, 11.199], [1.238, 4.073, 5.8], [2.177, 0.593, 8.413], [4.113, 4.438, 7.591], [3.979, 0.014, 13.72], [6.049, 7.687, 5.604], [3.581, 6.998, 10.817], [2.629, 0.649, 5.222], [8.108, 9.52, 9.868], [7.332, 1.548, 12.495], [6.734, 9.429, 7.604], [9.28, 9.691, 7.42], [1.032, 0.646, 7.29], [7.95, 3.68, 9.616], [1.937, 2.618, 11.846], [1.049, 7.828, 10.836], [10.432, 10.447, 5.121], [4.257, 4.004, 6.034], [7.893, 0.016, 12.397], [7.472, 6.663, 14.21], [1.173, 9.426, 10.858], [10.207, 9.945, 11.285], [0.467, 5.274, 8.432], [3.783, 10.318, 12.129], [8.39, 8.026, 12.031], [2.241, 9.858, 11.98], [6.55, 6.152, 5.917], [5.516, 9.79, 22.067], [7.981, 8.371, 20.724], [2.966, 9.914, 22.18], [4.183, 10.443, 18.233], [1.551, 2.908, 18.508], [0.221, 1.19, 20.114], [2.716, 2.874, 16.307], [10.489, 9.941, 22.223], [9.817, 1.367, 21.87], [4.499, 6.68, 14.888], [0.129, 8.222, 20.104], [9.381, 1.214, 16.025], [9.584, 4.704, 21.737], [8.847, 4.627, 15.644], [6.685, 10.018, 18.387], [7.0, 6.103, 18.629], [0.776, 7.479, 16.149], [0.3, 4.782, 20.068], [3.077, 6.571, 22.108], [8.006, 4.519, 20.553], [5.545, 1.67, 18.017], [0.581, 3.03, 22.017], [8.45, 6.397, 22.198], [6.737, 9.975, 20.497], [6.52, 10.155, 15.192], [1.815, 1.006, 16.667], [5.31, 5.123, 20.12], [0.662, 4.723, 17.942], [5.545, 1.315, 20.261], [10.435, 8.217, 17.893], [4.22, 8.253, 21.618], [1.91, 3.026, 20.491], [7.932, 10.304, 16.638], [2.733, 8.28, 20.204], [1.622, 9.977, 20.574], [6.24, 5.081, 16.381], [4.272, 1.067, 21.871], [10.468, 1.568, 17.77], [5.435, 8.279, 19.915], [9.643, 8.046, 21.775], [0.39, 6.457, 22.079], [4.494, 1.493, 16.042], [2.811, 4.818, 20.263], [9.438, 3.292, 18.192], [5.798, 1.757, 22.879], [5.052, 4.942, 18.158], [6.408, 7.918, 16.55], [8.668, 2.977, 22.579], [6.946, 6.345, 20.68], [7.972, 4.576, 17.622], [8.056, 0.887, 21.149], [6.516, 3.451, 18.537], [4.34, 4.954, 21.772], [2.78, 6.784, 16.016], [9.538, 6.075, 17.598], [1.474, 9.632, 18.418], [1.366, 6.623, 18.477], [3.497, 3.031, 21.941], [9.539, 10.206, 18.068], [4.204, 6.725, 17.772], [0.621, 3.226, 16.29], [5.569, 6.783, 22.055], [2.75, 1.162, 20.349], [1.704, 6.481, 20.51], [9.627, 2.786, 14.749], [7.098, 1.618, 16.912], [6.029, 4.31, 22.559], [2.466, 4.908, 16.773], [9.398, 6.656, 15.453], [4.116, 3.173, 17.843], [5.115, 8.528, 17.895], [6.858, 2.824, 21.639], [10.083, 6.643, 13.623], [3.392, 8.795, 16.489], [0.6, 1.655, 13.961], [5.287, 0.742, 14.64], [2.879, 3.039, 14.344], [2.721, 10.178, 17.307], [5.994, 1.739, 13.396], [8.945, 8.396, 16.377], [6.09, 6.604, 15.435], [0.991, 5.731, 13.191], [0.536, 4.057, 13.58], [2.218, 6.3, 14.209]]}, "structure_after_r2SCAN": {"cell_angstrom": [10.5, 10.5, 28.0], "elements": "Si Si O O Si O Si O Si Si O O O O O O Si O O Si O O Si O O O O O Si O O O O Si O O Si Si O O Si O Si Si O O Si Si O O O O O O Si O O O O O O O Si O O Si O Si Si O O Si O O O O O O Hf O Hf O O O Hf O O O O O O O Hf O O Hf O O O Hf O Hf Hf Hf Hf O Hf O Hf Hf O Hf O O O O O Hf O O Hf Hf O O Hf Hf O O O O O O O O O Hf Hf O O O Hf O Hf Hf O O O Ge O Ge O O Ge Ge O O", "tags": "010100001110000111011110010011111110011000011100010101100011100111101110222111122111211111221222111121221221211221212112212121111211122211211112111111111111", "positions_angstrom": [[4.026, 0.804, 6.091], [8.626, 4.968, 10.239], [7.85, 9.579, 5.244], [8.014, 6.343, 9.636], [6.425, 9.243, 6.002], [7.815, 1.216, 8.458], [9.622, 6.257, 5.92], [5.628, 2.714, 8.738], [5.05, 7.671, 10.988], [3.028, 2.307, 10.641], [1.667, 5.386, 11.513], [0.784, 2.546, 5.4], [5.471, 4.987, 5.451], [0.204, 5.222, 5.219], [9.85, 6.064, 7.538], [5.775, 7.74, 9.532], [7.077, 2.323, 9.413], [1.771, 9.879, 9.412], [6.724, 6.075, 7.512], [6.523, 6.404, 9.041], [10.173, 4.809, 9.774], [3.746, 3.69, 10.247], [1.657, 2.599, 13.336], [9.876, 7.841, 5.573], [8.093, 5.905, 5.41], [4.832, 9.174, 11.504], [2.8, 4.302, 5.339], [1.184, 4.244, 7.412], [7.615, 6.65, 12.434], [6.915, 1.839, 10.936], [1.746, 6.127, 8.988], [2.237, 1.927, 9.285], [8.494, 2.399, 13.144], [4.74, 4.029, 9.025], [5.628, 5.207, 9.649], [3.598, 0.368, 7.624], [8.024, 10.09, 8.368], [2.082, 6.572, 10.506], [6.059, 6.86, 11.997], [4.524, 2.376, 5.934], [1.084, 0.961, 5.703], [5.212, 10.276, 5.618], [9.383, 9.387, 5.814], [8.675, 9.439, 11.372], [8.286, 5.263, 11.831], [4.005, 1.119, 11.165], [1.238, 4.073, 5.8], [2.177, 0.593, 8.413], [4.113, 4.438, 7.591], [4.043, -0.095, 13.674], [6.049, 7.687, 5.604], [3.616, 6.967, 10.774], [2.629, 0.649, 5.222], [8.122, 9.48, 9.849], [7.371, 1.489, 12.451], [6.734, 9.429, 7.604], [9.28, 9.691, 7.42], [1.032, 0.646, 7.29], [7.965, 3.67, 9.547], [1.943, 2.552, 11.774], [1.097, 7.799, 10.849], [10.432, 10.447, 5.121], [4.257, 4.004, 6.034], [7.898, -0.05, 12.353], [7.562, 6.52, 14.138], [1.196, 9.4, 10.854], [10.225, 9.906, 11.262], [0.467, 5.274, 8.432], [3.806, 10.28, 12.084], [8.453, 7.965, 12.013], [2.256, 9.846, 11.976], [6.55, 6.152, 5.917], [5.662, 9.543, 21.951], [8.128, 8.124, 20.609], [3.112, 9.667, 22.064], [4.291, 10.219, 18.142], [1.672, 2.671, 18.394], [0.361, 0.952, 20.001], [2.83, 2.631, 16.235], [10.635, 9.694, 22.107], [9.964, 1.12, 21.754], [4.606, 6.48, 14.821], [0.27, 7.953, 19.989], [9.496, 0.97, 15.928], [9.731, 4.458, 21.622], [8.979, 4.432, 15.572], [6.8, 9.788, 18.277], [7.139, 5.885, 18.53], [0.886, 7.255, 16.051], [0.446, 4.543, 19.954], [3.224, 6.324, 21.992], [8.152, 4.272, 20.438], [5.674, 1.439, 17.918], [0.728, 2.783, 21.901], [8.597, 6.15, 22.082], [6.884, 9.728, 20.381], [6.606, 9.934, 15.091], [1.916, 0.765, 16.569], [5.458, 4.872, 20.006], [0.778, 4.489, 17.83], [5.692, 1.068, 20.146], [10.549, 7.975, 17.797], [4.367, 8.006, 21.503], [2.057, 2.779, 20.375], [8.047, 10.06, 16.534], [2.88, 8.033, 20.088], [1.768, 9.73, 20.458], [6.357, 4.87, 16.288], [4.419, 0.82, 21.755], [10.577, 1.331, 17.67], [5.573, 8.045, 19.81], [9.789, 7.799, 21.659], [0.537, 6.21, 21.963], [4.605, 1.284, 15.984], [2.957, 4.571, 20.148], [9.557, 3.067, 18.084], [5.945, 1.51, 22.763], [5.154, 4.694, 18.051], [6.531, 7.713, 16.467], [8.814, 2.73, 22.463], [7.093, 6.098, 20.565], [8.093, 4.367, 17.532], [8.203, 0.64, 21.034], [6.636, 3.226, 18.414], [4.486, 4.707, 21.657], [2.889, 6.552, 15.948], [9.661, 5.867, 17.525], [1.598, 9.388, 18.317], [1.521, 6.384, 18.35], [3.643, 2.784, 21.826], [9.644, 9.972, 17.981], [4.343, 6.491, 17.671], [0.736, 2.988, 16.195], [5.716, 6.536, 21.939], [2.897, 0.915, 20.234], [1.85, 6.234, 20.394], [9.712, 2.58, 14.689], [7.219, 1.378, 16.803], [6.175, 4.063, 22.443], [2.597, 4.661, 16.687], [9.518, 6.459, 15.351], [4.223, 2.927, 17.791], [5.226, 8.303, 17.801], [7.004, 2.577, 21.524], [10.189, 6.493, 13.523], [3.513, 8.563, 16.39], [0.658, 1.474, 13.847], [5.395, 0.557, 14.574], [2.948, 2.82, 14.271], [2.839, 9.946, 17.2], [6.063, 1.649, 13.396], [9.059, 8.169, 16.289], [6.196, 6.403, 15.357], [1.08, 5.556, 13.115], [0.602, 3.897, 13.533], [2.322, 6.027, 14.158]]}, "run_times": ["melt and quench of 2 cells with the learned potential PET-MAD, 64 runs (156 atoms): 2,518 to 5,607 s each on 4 vCPUs (AMD EPYC, Intel Xeon).", "r²SCAN relaxation, 128 runs (156 atoms): 89 to 1,239 s each on 16 vCPUs (AMD EPYC, Intel Xeon).", "HSE06 single point, 3 runs (156 atoms): 444 to 1,556 s each on 16 vCPUs (AMD EPYC, Intel Xeon)."]}